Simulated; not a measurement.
{"case": "Be in place of Ge or Si at the interface of Ge on Si(111)", "method": "The results below are calculated by density functional theory, and not measured. Each follows the name of its functional. The learned potential PET-MAD relaxed 171 starting structures. From its lowest and displacements of the best, r²SCAN in our DFT code (PAW, 500 eV, Gaussian smearing of 0.1 eV) relaxed 23 to 0.02 eV/Å on a shifted 3×3 k-mesh, and gave the listed sites' values on 9×9. The cell keeps the clean superlattice's size. HSE06, also in our DFT code, ran on the whole cell at r²SCAN's structures. Its value is its difference from r²SCAN on 3×3, added to r²SCAN's. Taking that on 2×2 instead moves the energies and shifts that are given by up to 0.02 eV. For 1 of HSE06's sites our DFT code warned that a state with a gap or unpaired electrons might lie lower, which wasn't pursued. Band edges are the bulk crystal's in the same functional, placed in the cell by the potential at its atoms. A site has spin only where a moment is given. Nothing has spin–orbit coupling.", "check_against_measurements": "Eight partition energies, of B, P and As between Si or Ge and SiGe and of Be and Zn at junctions on GaAs and InP, were compared with values worked out from measured concentrations, after scaling to the measured alloy where that differed. r²SCAN had the preferred side right in all eight and missed them by 0.05 eV (root mean square), and HSE06 by 0.07 eV, against 0.12 eV for guessing no preference. Arsenic was tested only against Ge, and the values on Si are means over two ordered alloys, of which that with 25% Ge gave P no preference. No measurement tested the segregation energies to the interface itself, the shifts, the offsets, any interstitial, any other dopant or host, or any other sort of junction.", "numerical_checks": "In 13 cases at such junctions, r²SCAN single points in VASP came within 0.02 eV of our DFT code's for one segregation energy each and any shift, and a finer k-mesh moved those by up to 0.02 eV. A longer search found no lower site for that energy. In eight more, with Li, Na, Cu, Br, Tl, Pb, Sc and Cd, r²SCAN in VASP came within 0.03 eV.", "limits": "This is one ordered interface at 0 K, with one dopant atom in each cell. It has no steps, dislocations, vacancies, clusters or second phases, which can dominate a real sample, and nothing tests whether so much of the dopant would dissolve.", "interface": "Calculated figures here are r²SCAN's, unless another method is named. The cell is a coherent (111) superlattice of 28 Å of Si and 30 Å of Ge, in the diamond structure, at r²SCAN's lattice constant of Si (a = 5.444 Å). The Ge is compressed by 4.1% in the plane. The interfaces lie between bilayers. In r²SCAN the clean cell has a gap of only 0.11 eV on a k-mesh through Γ, so a small shift of the bands can move charge between the layers. The atoms and the period were relaxed in r²SCAN from the ideal lattice's sites. No intermixed or stepped interface was tried, and there are no dislocations.", "definitions": "The segregation energy is that of the cell with Be on the lowest site found at the interface, less that with it on the lowest found in one side's interior, both in place of Ge or Si. It is negative where the dopant prefers the interface, which reaches from about 4.5 Å under the boundary to 3.3 Å over it. The boundary is the height at which Si, below, meets Ge. The energies in sites count from that lowest site at the interface. Every cell is neutral and has one dopant, so in an interior too the dopants form a sheet. Its carriers can pass to the other side, 1 to 2 nm away, so that reference isn't a bulk crystal's at a set Fermi level. The shift is the rise that the dopant gives to the bands of Ge against those of Si, from the electrostatic potential at each side's deep atoms, followed along its slope to the boundary. Only one of the cell's two interfaces is doped. An offset is the edge of Ge less that of Si. Be was also tried as an interstitial, with DFT only where the potential put that near the lowest. Sites that replace different atoms are compared at the chemical potentials that the crystals Si and Ge set.", "warnings": ["There is no value at a lower density, so how far the results are from a lone dopant's is untested."], "dopant_density_in_1e14_per_cm2": 1.95, "segregation_energy_eV": {"from the interior of Si": {"r2SCAN": -1.15, "HSE06": -1.23}, "from the interior of Ge": {"r2SCAN": 0.19, "HSE06": 0.19}}, "band_offset_shift_eV": {"r2SCAN": null, "HSE06": null}, "lowest_site_at_the_interface": {"relaxed_in": "r2SCAN", "place": "the second atomic layer of Ge", "sort": "in place of Ge", "height_over_the_boundary_A": 2.2, "neighbours": "4 Ge at 2.21 to 2.27 Å", "replaces_atom": 77}, "partition_energy_eV": {"inside Ge less inside Si": {"r2SCAN": -1.35, "HSE06": -1.42}}, "band_offsets_eV": {"r2SCAN": {"clean": {"valence": 0.84, "conduction": 0.27}}, "HSE06": {"clean": {"valence": 0.95, "conduction": 0.35}}}, "sites": [{"relaxed_in": "r2SCAN", "place": "the interior of Si", "sort": "in place of Si", "height_over_the_boundary_A": -14.6, "neighbours": "4 Si at 2.20 to 2.31 Å", "replaces_atom": 33, "counts_as_the_interface": false, "energy_eV": {"r2SCAN": 1.15, "HSE06": 1.23}}, {"relaxed_in": "r2SCAN", "place": "the sixth atomic layer of Si", "sort": "in place of Si", "height_over_the_boundary_A": -8.3, "neighbours": "4 Si at 2.20 to 2.29 Å", "replaces_atom": 49, "counts_as_the_interface": false, "energy_eV": {"r2SCAN": 1.13}}, {"relaxed_in": "r2SCAN", "place": "the third atomic layer of Si", "sort": "in place of Si", "height_over_the_boundary_A": -4.3, "neighbours": "4 Si at 2.20 to 2.29 Å", "replaces_atom": 61, "counts_as_the_interface": true, "energy_eV": {"r2SCAN": 1.02}, "band_offset_shift_eV": {"r2SCAN": null}}, {"relaxed_in": "r2SCAN", "place": "the second atomic layer of Si", "sort": "in place of Si", "height_over_the_boundary_A": -2.0, "neighbours": "4 Si at 2.21 to 2.25 Å", "replaces_atom": 65, "counts_as_the_interface": true, "energy_eV": {"r2SCAN": 0.9}, "band_offset_shift_eV": {"r2SCAN": null}}, {"relaxed_in": "r2SCAN", "place": "the first atomic layer of Si", "sort": "in place of Si", "height_over_the_boundary_A": -1.2, "neighbours": "1 Ge at 2.20 Å and 3 Si at 2.24 to 2.26 Å", "replaces_atom": 69, "counts_as_the_interface": true, "energy_eV": {"r2SCAN": 0.68}, "band_offset_shift_eV": {"r2SCAN": null}}, {"relaxed_in": "r2SCAN", "place": "the first atomic layer of Ge", "sort": "in place of Ge", "height_over_the_boundary_A": 1.1, "neighbours": "1 Si at 2.19 Å and 3 Ge at 2.24 to 2.27 Å", "replaces_atom": 73, "counts_as_the_interface": true, "energy_eV": {"r2SCAN": 0.19}, "band_offset_shift_eV": {"r2SCAN": null}}, {"relaxed_in": "r2SCAN", "place": "the second atomic layer of Ge", "sort": "in place of Ge", "height_over_the_boundary_A": 2.2, "neighbours": "4 Ge at 2.21 to 2.27 Å", "replaces_atom": 77, "counts_as_the_interface": true, "energy_eV": {"r2SCAN": 0.0, "HSE06": 0.0}, "band_offset_shift_eV": {"r2SCAN": null, "HSE06": null}}, {"relaxed_in": "r2SCAN", "place": "the interior of Ge", "sort": "in place of Ge", "height_over_the_boundary_A": 14.4, "neighbours": "4 Ge at 2.21 to 2.24 Å", "replaces_atom": 105, "counts_as_the_interface": false, "energy_eV": {"r2SCAN": -0.19, "HSE06": -0.19}}], "change_in_an_electrons_potential_energy": {"about": "In r²SCAN, with the dopant on that lowest site: the median over the other atoms in slices of 4 Å, against the deep atoms of Si.", "height_over_the_boundary_A": [-27, -22, -17, -14, -10, -6, -2, 2, 6, 10, 14, 18, 22, 26, 29], "eV": [-0.24, -0.16, -0.07, -0.01, 0.08, 0.22, 0.3, 0.21, 0.11, -0.15, -0.27, -0.32, -0.33, -0.32, -0.29]}, "why_null": ["For r²SCAN's shift, HSE06's shift and a shift in sites: the doped cell has a partly filled band or bent bands, so that the shift depends on where it's read."], "structures": {"about": "Cartesian positions in Å, both relaxed in r²SCAN. The doped one has the lowest site at the interface, and began from PET-MAD's relaxed structure. Atoms count from 1.", "cell": [[7.6995, 0.0, 0.0], [-3.8497, 6.668, 0.0], [0.0, 0.0, 58.1917]], "boundary_z": 27.82, "clean": ["Si 0.001 -0.001 0.702", "Si -1.924 3.333 0.703", "Si 3.851 0.000 0.702", "Si 1.926 3.333 0.702", "Si 0.001 2.222 1.483", "Si -1.924 5.556 1.483", "Si 3.851 2.222 1.483", "Si 1.926 5.556 1.483", "Si 0.001 2.222 3.841", "Si -1.924 5.556 3.841", "Si 3.850 2.222 3.841", "Si 1.925 5.556 3.841", "Si 1.926 1.111 4.627", "Si 0.001 4.445 4.627", "Si 5.775 1.111 4.627", "Si 3.850 4.445 4.627", "Si 1.925 1.111 6.984", "Si 0.000 4.445 6.984", "Si 5.774 1.111 6.983", "Si 3.850 4.445 6.983", "Si 0.000 0.000 7.769", "Si -1.925 3.334 7.769", "Si 3.850 0.000 7.769", "Si 1.925 3.334 7.769", "Si -0.001 0.000 10.125", "Si -1.926 3.334 10.125", "Si 3.849 0.000 10.125", "Si 1.924 3.334 10.125", "Si 0.000 2.223 10.910", "Si -1.925 5.557 10.911", "Si 3.849 2.223 10.911", "Si 1.924 5.557 10.911", "Si -0.001 2.223 13.267", "Si -1.926 5.557 13.267", "Si 3.848 2.223 13.267", "Si 1.924 5.557 13.267", "Si 1.924 1.112 14.052", "Si -0.001 4.446 14.052", "Si 5.774 1.112 14.052", "Si 3.849 4.446 14.052", "Si 1.923 1.112 16.409", "Si -0.002 4.446 16.409", "Si 5.773 1.112 16.409", "Si 3.848 4.446 16.409", "Si -0.001 0.001 17.194", "Si -1.926 3.335 17.194", "Si 3.848 0.001 17.194", "Si 1.923 3.335 17.194", "Si -0.002 0.001 19.551", "Si -1.927 3.335 19.551", "Si 3.848 0.001 19.551", "Si 1.923 3.335 19.551", "Si -0.002 2.224 20.336", "Si -1.927 5.558 20.336", "Si 3.848 2.224 20.336", "Si 1.923 5.558 20.336", "Si -0.003 2.224 22.693", "Si -1.928 5.558 22.693", "Si 3.847 2.224 22.693", "Si 1.922 5.558 22.693", "Si 1.922 1.113 23.478", "Si -0.002 4.447 23.478", "Si 5.772 1.113 23.478", "Si 3.847 4.447 23.478", "Si 1.922 1.113 25.837", "Si -0.003 4.447 25.837", "Si 5.772 1.113 25.837", "Si 3.847 4.447 25.837", "Si -0.003 0.001 26.617", "Si -1.927 3.335 26.617", "Si 3.847 0.002 26.617", "Si 1.922 3.335 26.617", "Ge -0.003 0.001 29.015", "Ge -1.927 3.336 29.015", "Ge 3.847 0.002 29.015", "Ge 1.922 3.335 29.015", "Ge -0.002 2.224 29.899", "Ge -1.927 5.558 29.899", "Ge 3.847 2.224 29.899", "Ge 1.922 5.558 29.899", "Ge -0.003 2.223 32.340", "Ge -1.928 5.557 32.340", "Ge 3.847 2.224 32.340", "Ge 1.922 5.558 32.340", "Ge 1.923 1.112 33.221", "Ge -0.002 4.446 33.221", "Ge 5.772 1.112 33.221", "Ge 3.847 4.446 33.221", "Ge 1.923 1.112 35.664", "Ge -0.002 4.446 35.665", "Ge 5.772 1.112 35.664", "Ge 3.847 4.446 35.664", "Ge -0.002 0.001 36.546", "Ge -1.927 3.335 36.546", "Ge 3.848 0.001 36.546", "Ge 1.923 3.334 36.546", "Ge -0.002 0.001 38.989", "Ge -1.926 3.334 38.990", "Ge 3.848 0.000 38.990", "Ge 1.924 3.334 38.990", "Ge -0.001 2.223 39.871", "Ge -1.926 5.557 39.871", "Ge 3.849 2.223 39.871", "Ge 1.924 5.557 39.871", "Ge -0.001 2.222 42.315", "Ge -1.926 5.557 42.315", "Ge 3.849 2.223 42.315", "Ge 1.924 5.556 42.315", "Ge 1.925 1.111 43.196", "Ge -0.001 4.445 43.196", "Ge 5.774 1.111 43.196", "Ge 3.849 4.445 43.196", "Ge 1.925 1.111 45.640", "Ge 0.000 4.445 45.640", "Ge 5.775 1.111 45.640", "Ge 3.850 4.445 45.640", "Ge 0.000 -0.001 46.521", "Ge -1.925 3.333 46.522", "Ge 3.850 -0.001 46.521", "Ge 1.925 3.334 46.522", "Ge 0.001 -0.001 48.965", "Ge -1.924 3.333 48.965", "Ge 3.850 -0.001 48.965", "Ge 1.925 3.333 48.965", "Ge 0.001 2.222 49.847", "Ge -1.924 5.556 49.847", "Ge 3.851 2.221 49.847", "Ge 1.926 5.556 49.847", "Ge 0.001 2.222 52.290", "Ge -1.924 5.556 52.290", "Ge 3.850 2.222 52.290", "Ge 1.926 5.556 52.290", "Ge 1.926 1.110 53.171", "Ge 0.001 4.444 53.171", "Ge 5.776 1.111 53.171", "Ge 3.851 4.444 53.171", "Ge 1.926 1.111 55.612", "Ge 0.001 4.445 55.612", "Ge 5.775 1.111 55.612", "Ge 3.851 4.445 55.612", "Ge 0.001 -0.001 56.497", "Ge -1.924 3.333 56.497", "Ge 3.851 -0.001 56.497", "Ge 1.926 3.333 56.497"], "doped": ["Si 0.012 -0.009 0.632", "Si -1.913 3.325 0.632", "Si 3.862 -0.009 0.632", "Si 1.937 3.325 0.632", "Si 0.012 2.213 1.412", "Si -1.912 5.547 1.413", "Si 3.862 2.213 1.412", "Si 1.937 5.547 1.412", "Si 0.013 2.213 3.771", "Si -1.911 5.547 3.771", "Si 3.863 2.213 3.771", "Si 1.938 5.547 3.771", "Si 1.939 1.101 4.556", "Si 0.014 4.435 4.556", "Si 5.789 1.101 4.556", "Si 3.864 4.435 4.556", "Si 1.940 1.101 6.912", "Si 0.015 4.435 6.912", "Si 5.789 1.101 6.912", "Si 3.864 4.435 6.912", "Si 0.015 -0.011 7.697", "Si -1.910 3.323 7.697", "Si 3.865 -0.011 7.697", "Si 1.940 3.323 7.697", "Si 0.016 -0.011 10.054", "Si -1.909 3.323 10.054", "Si 3.866 -0.011 10.054", "Si 1.941 3.323 10.054", "Si 0.016 2.211 10.839", "Si -1.909 5.545 10.839", "Si 3.866 2.211 10.839", "Si 1.941 5.545 10.839", "Si 0.017 2.211 13.196", "Si -1.908 5.545 13.195", "Si 3.866 2.211 13.195", "Si 1.941 5.545 13.195", "Si 1.942 1.099 13.981", "Si 0.017 4.434 13.980", "Si 5.791 1.099 13.980", "Si 3.867 4.433 13.980", "Si 1.943 1.099 16.337", "Si 0.017 4.433 16.337", "Si 5.792 1.099 16.337", "Si 3.867 4.433 16.336", "Si 0.018 -0.012 17.121", "Si -1.907 3.322 17.121", "Si 3.868 -0.013 17.124", "Si 1.943 3.322 17.121", "Si 0.018 -0.012 19.478", "Si -1.907 3.322 19.478", "Si 3.868 -0.013 19.481", "Si 1.943 3.322 19.478", "Si 0.018 2.210 20.262", "Si -1.907 5.544 20.263", "Si 3.868 2.211 20.263", "Si 1.945 5.543 20.264", "Si 0.018 2.211 22.619", "Si -1.908 5.544 22.620", "Si 3.868 2.212 22.620", "Si 1.947 5.542 22.621", "Si 1.944 1.099 23.401", "Si 0.019 4.434 23.402", "Si 5.792 1.098 23.401", "Si 3.871 4.432 23.416", "Si 1.935 1.103 25.756", "Si 0.014 4.430 25.759", "Si 5.793 1.103 25.758", "Si 3.865 4.434 25.777", "Si 0.015 -0.011 26.559", "Si -1.908 3.321 26.557", "Si 3.864 -0.010 26.538", "Si 1.940 3.323 26.559", "Ge 0.003 0.179 28.947", "Ge -1.786 3.251 28.950", "Ge 3.851 -0.003 28.942", "Ge 1.771 3.239 28.947", "Be 0.007 2.218 29.871", "Ge -1.952 5.524 29.781", "Ge 3.864 2.259 29.781", "Ge 1.977 5.525 29.782", "Ge -0.004 2.225 32.077", "Ge -1.914 5.565 32.228", "Ge 3.848 2.206 32.228", "Ge 1.912 5.563 32.227", "Ge 1.880 1.136 33.109", "Ge -0.005 4.401 33.112", "Ge 5.811 1.136 33.113", "Ge 3.848 4.445 33.109", "Ge 1.927 1.109 35.549", "Ge 0.002 4.445 35.551", "Ge 5.775 1.108 35.551", "Ge 3.852 4.443 35.553", "Ge -0.004 0.003 36.452", "Ge -1.928 3.335 36.453", "Ge 3.844 0.002 36.452", "Ge 1.919 3.335 36.452", "Ge 0.003 -0.003 38.893", "Ge -1.923 3.332 38.893", "Ge 3.852 -0.002 38.894", "Ge 1.928 3.332 38.893", "Ge -0.002 2.223 39.786", "Ge -1.927 5.557 39.788", "Ge 3.848 2.223 39.787", "Ge 1.922 5.557 39.786", "Ge 0.003 2.220 42.228", "Ge -1.922 5.554 42.229", "Ge 3.853 2.220 42.229", "Ge 1.929 5.554 42.228", "Ge 1.925 1.110 43.117", "Ge 0.001 4.444 43.117", "Ge 5.775 1.110 43.117", "Ge 3.850 4.444 43.118", "Ge 1.930 1.108 45.560", "Ge 0.005 4.442 45.560", "Ge 5.779 1.108 45.559", "Ge 3.854 4.442 45.561", "Ge 0.003 -0.002 46.447", "Ge -1.922 3.331 46.446", "Ge 3.853 -0.003 46.446", "Ge 1.928 3.331 46.447", "Ge 0.007 -0.005 48.889", "Ge -1.918 3.329 48.889", "Ge 3.857 -0.005 48.889", "Ge 1.932 3.329 48.889", "Ge 0.006 2.218 49.775", "Ge -1.919 5.552 49.774", "Ge 3.855 2.218 49.775", "Ge 1.930 5.552 49.775", "Ge 0.009 2.216 52.217", "Ge -1.916 5.550 52.217", "Ge 3.859 2.216 52.217", "Ge 1.934 5.550 52.217", "Ge 1.933 1.105 53.101", "Ge 0.008 4.439 53.101", "Ge 5.783 1.105 53.101", "Ge 3.858 4.439 53.101", "Ge 1.936 1.103 55.541", "Ge 0.011 4.437 55.541", "Ge 5.785 1.103 55.541", "Ge 3.861 4.437 55.541", "Ge 0.011 -0.008 56.427", "Ge -1.914 3.326 56.427", "Ge 3.860 -0.008 56.427", "Ge 1.936 3.326 56.427"]}, "notes_on_the_results": {"warnings": ["In r²SCAN Be lies lower inside Ge than on any site that was found at the interface."]}, "run_times": ["r²SCAN relaxation in our DFT code, 24 runs (144 to 145 atoms): 101 to 376 s each on 16 vCPUs (AMD EPYC, Intel Xeon).", "search of the dopant's sites with the learned potential PET-MAD (144 atoms): 417 s on 16 vCPUs (AMD EPYC).", "r²SCAN single point in our DFT code, 18 runs (2 to 144 atoms): 4 to 287 s each on 16 vCPUs (AMD EPYC).", "r²SCAN single point in our DFT code, 9 runs (144 atoms): 220 to 323 s each on 32 vCPUs (AMD EPYC).", "HSE06 single point in our DFT code (144 atoms): 297 s on 60 vCPUs (Intel Xeon).", "HSE06 single point in our DFT code, 3 runs (144 atoms): 173 to 220 s each on 32 vCPUs (AMD EPYC).", "HSE06 single point in our DFT code, 6 runs (2 to 144 atoms): 5 to 173 s each on 16 vCPUs (AMD EPYC).", "r²SCAN band edges of a bulk crystal in our DFT code, 4 runs (2 atoms): 3 to 5 s each on 16 vCPUs (AMD EPYC).", "HSE06 band edges of a bulk crystal in our DFT code, 2 runs (2 atoms): 6 to 8 s each on 16 vCPUs (AMD EPYC)."]}